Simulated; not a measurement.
{"formula": "K2Sn2S5", "space_group": "C2/c", "property": "the gap and the moments in a hybrid functional", "method": {"name": "a hybrid functional, starting from the crystal as relaxed in r²SCAN+rVV10", "program": "dft", "settings": {"hybrid": "r2SCANh"}, "run_in": "r²SCANh", "as_run": ["The DFT code calculated the crystal as relaxed in r²SCAN+rVV10, with no atom moved, in r²SCANh, which has 10% exact exchange at every range, with the rest of exchange and correlation from r²SCAN."], "in_general": "Bands and any moments are made self-consistent in the hybrid from the ground state's magnetic order, with atoms held and without spin–orbit coupling. The less a crystal screens, the more exact exchange it needs. In our tests against 125 nonmagnetic solids' measured gaps, HSE06 was mostly nearer where PBE0 gave under 5 eV, which averaged 0.5 too wide. PBE0 was nearer above. Beyond 6.5 eV both fell short. The DFT code gives the levels and the moments, and our own scripts find the band edges among them."}, "notes": ["The DFT code calculated the crystal as relaxed in r²SCAN+rVV10, with no atom moved, in r²SCANh, which has 10% exact exchange at every range, with the rest of exchange and correlation from r²SCAN."], "structure": {"cell": {"a": 11.04, "b": 7.705, "c": 11.628, "beta": 108.19}, "sites": [["K", "8f", 0.2219, 0.1653, 0.3177], ["Sn", "8f", 0.0934, 0.3419, 0.9416], ["S", "4e", 0, 0.8236, 0.25], ["S", "8f", 0.02, 0.3677, 0.1191], ["S", "8f", 0.1965, 0.0476, 0.0396]], "relaxed_in": "r²SCAN+rVV10", "starting_structure": "a calculated one from the Materials Project"}, "values": {"band_gap_by_r²SCANh_in_eV": 2.45}, "notes_on_the_results": {"notes": ["Band gap (r²SCANh): 2.45 eV, indirect, from the zone-boundary point k = (1, 0, 0) to Γ. The least direct gap is 2.70 eV, at Γ. r²SCAN+rVV10's own gap is 1.88 eV, and its least direct gap is 2.14 eV. Here k is in the reciprocal axes of the conventional cell."]}, "run_times": {"this_calculation": ["r²SCANh single point with band energies (18 atoms, 24 k-points, bands at 3 k-points): 35 s on 16 vCPUs (Intel Xeon)."]}}